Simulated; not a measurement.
{"formula": "V6O13", "space_group": "C2/m", "property": "Raman spectrum", "method": {"name": "harmonic modes at Γ, from force constants by displacements in r²SCAN+U", "program": "The DFT code, with our own scripts for the modes and their symmetries", "known_error": "In our tests on 8 metals, half of 23 measured Raman lines were met within 2.1%, but three were 13 to 15% off; none of those crystals had an imaginary mode at Γ."}, "notes": ["Only a few kinds of bond are examined in naming a mode's motion, so it may also stretch others.", "The lines' areas aren't calculated.", "Scattering by magnons is left out.", "The k-points can move a metal's low modes far: in our tests a denser mesh raised one by half in one metal, and made a large imaginary one real in another.", "Wavevectors q are in the reciprocal axes of the conventional cell.", "The remaining notes are on the crystal's structure and ground state.", "r²SCAN+U can choose the wrong magnetic order, or give one to a crystal that really has none.", "A U can give moments to a compound with one d electron that really has none, as it does the metal SrVO₃, and VO₂, whose ions really pair."], "caution": "Some of these results are doubtful; see the notes after them.", "structure": {"cell": {"a": 11.919, "b": 3.662, "c": 10.144, "beta": 100.83}, "sites": [["V", "4i", 0.0868, 0, 0.6385], ["V", "4i", 0.1474, 0, 0.0019], ["V", "4i", 0.2125, 0, 0.364], ["O", "2a", 0, 0, 0], ["O", "4i", 0.0607, 0, 0.4069], ["O", "4i", 0.1135, 0, 0.8033], ["O", "4i", 0.1772, 0, 0.1987], ["O", "4i", 0.2482, 0, 0.591], ["O", "4i", 0.3196, 0, 0.9991], ["O", "4i", 0.3806, 0, 0.3852]], "relaxed_in": "r²SCAN+U (U = 1 eV on V)", "starting_structure": "a measured one from the Crystallography Open Database"}, "values": {"lines_allowed_by_symmetry": 27, "strongest_line_cm-1": null, "strongest_line_percent_of_area": null, "strongest_line_efficiency_1e-9_per_cm_per_sr": null, "total_efficiency_1e-9_per_cm_per_sr": null, "lines": [{"frequency_cm-1": 130, "symmetry": "Bg", "kinetic_energy_and_motion": "V 80%, O 20%"}, {"frequency_cm-1": 138, "symmetry": "Ag", "kinetic_energy_and_motion": "V 77%, O 23%"}, {"frequency_cm-1": 147, "symmetry": "Bg", "kinetic_energy_and_motion": "V 91%"}, {"frequency_cm-1": 158, "symmetry": "Ag", "kinetic_energy_and_motion": "V 76%, O 24%"}, {"frequency_cm-1": 209, "symmetry": "Bg", "kinetic_energy_and_motion": "V 75%, O 25%"}, {"frequency_cm-1": 215, "symmetry": "Ag", "kinetic_energy_and_motion": "O 89%"}, {"frequency_cm-1": 233, "symmetry": "Ag", "kinetic_energy_and_motion": "V 57%, O 43%"}, {"frequency_cm-1": 265, "symmetry": "Bg", "kinetic_energy_and_motion": "O 95%"}, {"frequency_cm-1": 290, "symmetry": "Ag", "kinetic_energy_and_motion": "O 85%, V 15%"}, {"frequency_cm-1": 300, "symmetry": "Ag", "kinetic_energy_and_motion": "V 52%, O 48%"}, {"frequency_cm-1": 304, "symmetry": "Bg", "kinetic_energy_and_motion": "O 85%"}, {"frequency_cm-1": 311, "symmetry": "Ag", "kinetic_energy_and_motion": "O 84%, V 16%"}, {"frequency_cm-1": 345, "symmetry": "Bg", "kinetic_energy_and_motion": "O 81%, V 19%"}, {"frequency_cm-1": 346, "symmetry": "Ag", "kinetic_energy_and_motion": "O 73%, V 27%"}, {"frequency_cm-1": 384, "symmetry": "Ag", "kinetic_energy_and_motion": "O 69%, V 31%"}, {"frequency_cm-1": 410, "symmetry": "Ag", "kinetic_energy_and_motion": "O 71%, V 29%"}, {"frequency_cm-1": 432, "symmetry": "Ag", "kinetic_energy_and_motion": "O 84%, V 16%"}, {"frequency_cm-1": 442, "symmetry": "Ag", "kinetic_energy_and_motion": "O 58%, V 42%"}, {"frequency_cm-1": 487, "symmetry": "Ag", "kinetic_energy_and_motion": "O 78%, V 22%"}, {"frequency_cm-1": 511, "symmetry": "Ag", "kinetic_energy_and_motion": "O 83%, V 17%"}, {"frequency_cm-1": 519, "symmetry": "Ag", "kinetic_energy_and_motion": "O 50%, V 50%"}, {"frequency_cm-1": 524, "symmetry": "Bg", "kinetic_energy_and_motion": "O 88%; stretches V–O"}, {"frequency_cm-1": 611, "symmetry": "Bg", "kinetic_energy_and_motion": "O 99%; stretches V–O"}, {"frequency_cm-1": 688, "symmetry": "Ag", "kinetic_energy_and_motion": "O 82%, V 18%; stretches V–O"}, {"frequency_cm-1": 705, "symmetry": "Bg", "kinetic_energy_and_motion": "O 96%; stretches V–O"}, {"frequency_cm-1": 859, "symmetry": "Ag", "kinetic_energy_and_motion": "O 76%, V 24%; stretches V–O"}, {"frequency_cm-1": 911, "symmetry": "Ag", "kinetic_energy_and_motion": "O 79%, V 21%; stretches V–O"}], "optical_modes_by_where_symmetry_allows_them": {"Raman": "18Ag + 9Bg", "infrared": "9Au + 18Bu"}}, "ground_state": {"method": "r²SCAN+U", "program": "dft", "energy_above_hull_meV_per_atom": 0, "magnetic_order": "ferromagnetic", "kind_of_order_is_decided_in_this_method": false}, "notes_on_the_results": {"notes": ["In r²SCAN+U the crystal has no gap, so any laser would be in resonance.", "Unless it comes from the unevenness of this run's forces, an imaginary frequency means that in r²SCAN+U the crystal would distort along that vibration. Moving the atoms along the vibration at 219i cm⁻¹ would lower the space group to Cm.", "The forces are far from proportional to the displacements, so these frequencies are rough.", "An imaginary mode, Bu at 219i cm⁻¹, isn't Raman-active, and so isn't among the lines.", "Its harmonic spectrum, by frozen waves, has a mode of 753i cm⁻¹ at q = (0, 1/2, 0), so the crystal may distort at 0 K, and all of this is for the undistorted structure. With a Hubbard U, so large an imaginary mode, beside unusually noisy force constants, probably means that the electrons' calculated state is itself unstable, or nearly so, to an order of charges or orbitals that its cell or symmetry leaves out. It then doesn't show that the real crystal distorts. The numbers here are for that same state, and may be far off. r²SCAN can invent an imaginary mode in a magnetic metal: in our test it gave a stable ferromagnet (hcp Co) a large one, in two programs.", "The remaining notes are on the crystal's structure and ground state.", "The magnetic order is undecided, since the lowest states are too close to rank with confidence.", "The crystal comes out as a metal with its U, which suits insulators: a U favours moments, and an order of charges or orbitals that would open a gap can be missed."]}, "run_times": {"this_property": ["r²SCAN+U finite-difference Γ-point phonons with their ground state (19 atoms, 432 k-points, spin-polarised): 3.6 h on 16 vCPUs (Intel Xeon)."]}}